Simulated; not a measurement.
{"formula": "NaOH·H2O", "space_group": "Pbca", "property": "band gap", "method": {"name": "HSE06, without phonons or spin–orbit coupling, but for the values that name the coupling", "program": "dft"}, "notes": ["HSE06's band edges were sought on its k-mesh, at points where the ground state's bands lie at or near their edges, and where its own levels pointed to a narrower gap. So a place that symmetry doesn't fix is usually taken from those bands, and is only rough.", "Coordinates of k are in the reciprocal axes of the conventional cell."], "values": {"band_gap_eV": 6.26, "gap_type": "indirect, but nearly direct", "valence_top_at": "near k = (0, 0, 0.25)", "conduction_bottom_at": "Γ", "least_direct_gap_eV": 6.28, "least_direct_gap_at": "Γ", "band_gap_with_spin_orbit_eV": 6.26}, "structure": {"cell": {"a": 5.877, "b": 11.24, "c": 6.185}, "sites": [["Na", "8c", 0.2166, 0.0541, 0.1383], ["O", "8c", 0.0397, 0.6123, 0.8663], ["O", "8c", 0.1347, 0.6322, 0.4567], ["H", "8c", 0.049, 0.6337, 0.7089], ["H", "8c", 0.1154, 0.131, 0.5733], ["H", "8c", 0.1184, 0.7161, 0.4237]], "relaxed_in": "r²SCAN+rVV10", "starting_structure": "a calculated one from the Materials Project"}, "ground_state": {"method": "r²SCAN+rVV10", "program": "dft", "energy_above_hull_meV_per_atom": 0, "band_gap_eV": 4.98, "magnetic_order": "none"}, "notes_on_the_results": {"notes": ["At their nearest, the two edges' k-points lie 0.25 Å⁻¹ apart.", "Spin–orbit coupling doesn't change the gap in r²SCAN on this structure, and so is taken not to change HSE06's."], "on_the_method": {"known_error": "In our tests on 19 crystals other than halides to which it gave over 6 eV, HSE06 missed the measured gap, mostly an edge of absorption, by 0.65 eV on average, and was usually too narrow."}}, "run_times": {"this_property": ["HSE06 single point with band energies (48 atoms, 18 k-points, bands at 7 k-points): 32 s on 16 vCPUs (AMD EPYC).", "r²SCAN single point (48 atoms, 24 k-points): 14 s on 4 vCPUs (AMD EPYC).", "r²SCAN single point (48 atoms, 100 k-points): 10 s on 16 vCPUs (AMD EPYC).", "r²SCAN single point with band energies, 2 runs (48 atoms, 24 k-points): 7 s (bands at 11 k-points) and 17 s (bands at 55 k-points) on 16 vCPUs (AMD EPYC).", "r²SCAN+SOC single point with band energies (48 atoms, 24 k-points, with a search for the band edges over many further k-points): 25 s on 16 vCPUs (AMD EPYC).", "Together these used 25 vCPU-minutes.", "Of these, the runs added for a study of the band edges with spin–orbit coupling (methods run: r²SCAN, r²SCAN+SOC) used 17 vCPU-minutes.", "A calculation may also rest on runs that weren't added for it."]}}